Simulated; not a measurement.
{"formula": "SrGeS3", "space_group": "C2/m", "property": "relaxed structure and formation energy", "method": {"name": "r²SCAN+rVV10", "program": "dft"}, "notes": ["A learned potential took the relaxation's first steps, and DFT finished it. No distortion of lower symmetry was looked for, except any that an order of spins or orbitals brings, so the crystal may be unstable against one.", "The hull is built from a list of measured and predicted phases of these elements, in the same method. Most of those were relaxed by a learned potential and then loosely by DFT, which in a few left the potential's cell as it was.", "A label such as S1 counts that element's sites, in the structure's order.", "The gap in r²SCAN+rVV10 is typically 20 to 30% too narrow, by our tests."], "values": {"formation_energy_eV_per_atom": -1.241, "energy_above_hull_meV_per_atom": 37, "cohesive_energy_eV_per_atom": 4.29, "band_gap_eV": 2.28, "gap_is_direct": false, "least_direct_gap_eV": 2.58, "density_g_per_cm3": 3.54, "volume_Å3_per_atom": 24.03, "magnetic_order": "none", "dimensions_of_bonding": 3, "is_polar": false, "nearest_neighbours_Å": {"Ge–S": 2.16, "Sr–S": 3.07}, "neighbours": {"Sr": "8 S at 3.07 to 3.26 Å", "Ge": "4 S (2 at 2.16 and 2 at 2.28 Å) [GeS₄ tetrahedron, angles 92 to 120°]", "S1": "2 Ge at 2.28 Å (88° apart) and 2 Sr at 3.07 and 3.26 Å", "S2": "1 Ge at 2.16 Å and 3 Sr (1 at 3.08, 1 at 3.09 and 1 at 3.24 Å)"}, "shortest_distances_of_other_pairs_Å": {"Ge–Ge": 3.16, "Sr–Ge": 3.87}, "lowest_mixture_of_other_formulas": [{"formula": "Sr2GeS4", "space_group": "P2_1/m", "share_of_atoms": 0.7, "formation_energy_eV_per_atom": -1.655, "structure_is_from": "the Materials Project"}, {"formula": "GeS2", "space_group": "I-42d", "share_of_atoms": 0.3, "formation_energy_eV_per_atom": -0.399, "structure_is_from": "the Materials Project"}], "energy_above_that_mixture_meV_per_atom": 37}, "structure": {"cell": {"a": 11.668, "b": 9.028, "c": 4.565, "beta": 91.8}, "sites": [["Sr", "4i", 0.2101, 0, 0.7528], ["Ge", "4g", 0, 0.3251, 0], ["S", "4i", 0.398, 0, 0.2403], ["S", "8j", 0.1315, 0.2057, 0.2456]], "relaxed_in": "r²SCAN+rVV10", "before_relaxation": {"source": "a calculated one from the Alexandria database", "space_group": "C2/m", "cell": {"a": 11.929, "b": 9.063, "c": 4.669, "beta": 92.99}, "sites": [["Sr", "4i", 0.2128, 0, 0.7574], ["Ge", "4g", 0, 0.3244, 0], ["S", "4i", 0.4006, 0, 0.2369], ["S", "8j", 0.1332, 0.2054, 0.241]]}}, "notes_on_the_results": {"notes": ["Through its 8 S, Sr shares faces with 2 Sr, edges with 4 Sr and 2 Ge, and corners with 6 Ge. Through its 4 S, Ge shares edges with 2 Sr and 1 Ge, and corners with 6 Sr.", "The formation energy is relative to fcc Sr (ferromagnetic in r²SCAN+rVV10, unlike the real metal; the moments lower that metal by about 8 meV per Sr atom), diamond Ge and orthorhombic S₈.", "Another structure of this formula, one built by analogy with a form of SrSnS₃, in space group Pnma, lies 81 meV per atom above the crystal.", "No moments survive from a start with parallel spins.", "The band gap is indirect, from the zone-boundary point k = (1, 0, 0) to the zone-boundary point k = (0.5, 0.5, 0). The least direct gap lies at Γ. Here k is in the reciprocal axes of the conventional cell."], "on_the_method": {"known_error": "On compounds with a large volume per atom in our tests, it missed measured formation enthalpies by 0.06 eV per atom and volumes by 1.7% on average. Its competing phases and elements may have used any of our builds. Put on one zero, their energies agreed within 0.13 meV per atom in nine of ten, but about one magnetic run in fifty ended in another state."}}, "run_times": {"relaxation_and_ground_state": ["The learned potential PET-MAD, first guess at the structure, which DFT may not use (10 atoms): 18 s on 4 vCPUs (Intel Xeon).", "r²SCAN+rVV10 single point, 2 runs (10 atoms): 14 s (160 k-points) and 15 s (36 k-points, spin-polarised) on 4 vCPUs (AMD EPYC).", "r²SCAN+rVV10 relaxation (10 atoms, 36 k-points, 6 steps): 6 s on 16 vCPUs (AMD EPYC).", "r²SCAN+rVV10 single point with band energies (10 atoms, 40 k-points, bands at 100 k-points): 11 s on 16 vCPUs (AMD EPYC).", "r²SCAN+rVV10 single point with band energies, 3 runs (10 atoms, 40 k-points): from 10 s (bands at 10 k-points) to 13 s (bands at 27 k-points) on 4 vCPUs (AMD EPYC), summing to 35 s.", "Together these used 10 vCPU-minutes."]}}